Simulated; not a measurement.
{"formula": "FeRuO4", "space_group": "P2_1/c", "property": "refractive index and optical absorption", "method": {"name": "r²SCAN+U by independent particles, moved to HSE06's gap, without excitons, local fields, phonons or spin–orbit coupling", "program": "dft", "known_error": "We have no test on magnets, and in our tests on 54 other crystals with direct gaps over 1.2 eV, it missed the refractive index measured below the gap by 3% on average."}, "notes": ["The onsets share the error of HSE06's gap. In our tests on 44 magnetic insulators of 3d metals, HSE06 missed the measured gap, mostly an edge of absorption, by 0.7 eV on average, and was usually too wide.", "Coordinates of k are in the reciprocal axes of the conventional cell.", "The remaining notes are on the crystal's structure and ground state.", "r²SCAN+U can choose the wrong magnetic order, or give one to a crystal that really has none."], "caution": "Some of these results are doubtful; see the notes after them.", "structure": {"cell": {"a": 5.486, "b": 4.571, "c": 5.484, "beta": 113.27}, "sites": [["Fe", "2a", 0, 0, 0], ["Ru", "2d", 0.5, 0, 0.5], ["O", "4e", 0.1616, 0.1924, 0.3592], ["O", "4e", 0.3539, 0.7064, 0.6623]], "relaxed_in": "r²SCAN+U (U = 2.5 eV on Fe)", "starting_structure": "a calculated one from the Alexandria database"}, "values": {"refractive_index_at_long_wavelengths": 3.21, "electronic_permittivity": 10.3, "refractive_index_at_589_nm": 3.64, "refractive_index_at_589_nm_by_polarisation": {"along b": 3.61, "at 42° from a": 3.49, "at 19° from c": 3.83}, "birefringence_at_long_wavelengths": 0.049, "birefringence_at_589_nm": 0.335, "abbe_number": null, "onset_of_direct_absorption_at_1_per_μm_eV": 1.51, "onset_above_band_gap_eV": 0.17, "onset_of_direct_absorption_at_10_per_μm_eV": 1.79, "direct_absorption_at_589_nm_per_μm": 27, "efficiency_of_an_ideal_solar_cell_0.5_μm_thick_by_direct_absorption_percent": 27.1}, "ground_state": {"method": "r²SCAN+U", "program": "dft", "energy_above_hull_meV_per_atom": 0, "magnetic_order": "antiferromagnetic"}, "notes_on_the_results": {"notes": ["Every transition is moved up by 1.03 eV, which makes the least direct gap 1.51 eV, as in HSE06. The band gap in HSE06 is 1.34 eV, and without phonons nothing is absorbed between the two.", "The transition across r²SCAN+U's least direct gap, at the zone-boundary point k = (0, 0.5, 0), is weak: its Kane energy 2|p|²/m is 0.38 eV, as a mean over polarisations. No transition at that point up to 3.0 eV higher has a mean Kane energy of 1 eV.", "Some polarisation reaches 1 per μm at 1.51 eV, and at 1.62 eV all of them do, a spread of 0.12 eV. The first polarisation lies nearly perpendicular to the bc plane and the last at 7° from c, 90° apart.", "Up to 9 eV, the mean ε₂, smoothed, has 5 peaks, of which the lowest in energy and the most prominent are 9.3 at 2.1 eV, 10 at 2.6 eV, 9.3 at 3.6 eV and 6.3 at 7.1 eV.", "Light of 589 nm lies above the direct gap, so the index there is the real part of a complex one, which we haven't tested and which can change fast with the wavelength. The mean index doesn't rise from 656 nm to 486, where it is 4.17 and 3.60, so it has no Abbe number.", "Sunlight (AM1.5G) offers 35.1 mA/cm² above the band gap of 1.34 eV, of which a film 500 nm thick on a mirror, with no reflection at its front, absorbs 28.4 by direct transitions. With only the radiative loss of a perfect absorber with that gap, a film's efficiency would be 27.1%. That is as uncertain as the absorption near the edge.", "The shift exceeds the gap that it corrects, so the strength of the absorption near the edge is uncertain. Where that absorption is strong, the index is uncertain too, even at long wavelengths. In a magnet one shift for all transitions is crude, and those within an ion's own shell, which colour many such crystals, are missing.", "HSE06 can hold up moments and open a false gap in a compound of a 4d or 5d metal that is really a metal, as many ruthenates and molybdates are.", "The remaining notes are on the crystal's structure and ground state.", "The crystal has moments on Ru, which has no U, and in our tests on such compounds the gap in r²SCAN+U was typically a third of HSE06's.", "The ground state leaves out spin–orbit coupling, which is strong on Ru, and can change or remove the moments, and with them the order and any gap."]}, "run_times": {"this_property": ["HSE06 single point with band energies (12 atoms, 75 k-points, bands at 9 k-points, spin-polarised): 37 s on 16 vCPUs (AMD EPYC).", "r²SCAN+U single point with independent-particle optics, 2 runs (12 atoms, 288 k-points, spin-polarised): 45 s (1 k-point for the optics, 35 empty bands) and 7.0 min (51 empty bands) on 16 vCPUs (AMD EPYC).", "Together these used 2.2 vCPU-hours."]}}